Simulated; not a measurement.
{"material": "amorphous Si₉₃Al₇ oxynitride with 62% N", "family": "silicate glasses and oxynitrides", "design": {"base": "Si", "second": "Al", "second_percent": 7, "third": null, "third_percent": 0, "fourth": null, "fourth_percent": 0, "nitrogen": 62}, "nominal_atomic_percent": {"Al": 2.8, "N": 37.2, "O": 22.8, "Si": 37.2}, "method": "One cell of this glass, which learned potentials quenched from the melt and DFT then relaxed. One cell's values scatter about the glass's. Springs kept the hot anions from pairing. So fast a quench leaves more disorder than a real glass has, and the composition may really crystallise or unmix. VASP then calculated the cells in r²SCAN+rVV10 at one k-point, without spin. A cell counts as relaxed if no force is over 0.15 eV/Å. A learned potential proposes how the ions follow a strain or a field, and directions in which it slides are pinned. That can leave one cell's modulus a fifth too high. The moduli are Voigt's averages, an upper bound. Neighbours are counted within 1.32 times the cation's usual distance to its three nearest anions, and their means are over the cations. The mean bond length averages each kind of bond's median. The formation energy is from the elements' crystals and molecules, whose runs had their own cutoff and k-meshes, with no correction. The electrons' responses are plain r²SCAN's. The spectrum is of independent electrons on a finer mesh, with the empty bands raised by HSE06's shift. Tauc's line is fitted where α is 30,000 to 200,000 per cm, and no gap is given where it ends well below the cells' lowest transitions. The index is at 633 nm, from ε∞ in a finite field, with that spectrum's dispersion.", "check_against_measurements": {"summary": "Against measurements on dense films and bulk glasses of oxides and oxynitrides, this method's mean error, and its root-mean-square error in a change, were: density 1% low and 5% (45 cases); Young's modulus 18% low and 21% (29 cases); index 1% high and 3% (34 cases); dielectric constant κ 3% low and 37% (76 cases); Tauc gap 13% low and 23% (31 cases, and 1 with no value). Over amorphous materials of all sorts, they were 1% high and 2% for 50 bond lengths, and 1% high and 13% for 53 coordination numbers. No formation energy or thermal conductivity was compared.", "properties": {"density": {"bar": "met", "least_change_taken_as_resolved": "12%"}, "Young's modulus": {"bar": "missed, with an error in a change of 21% (23% among films), against a bar of 11% and 64% for predicting no change", "least_change_taken_as_resolved": "26%"}, "refractive index": {"bar": "missed, with an error in a change of 4.1% among films, against a bar of 3.5% and 19% for predicting no change", "least_change_taken_as_resolved": "7%"}, "dielectric constant κ": {"bar": "missed, with an error in a change of 37% (45% among films), against a bar of 15% and 90% for predicting no change", "least_change_taken_as_resolved": "45%"}, "Tauc gap": {"bar": "missed, with an error in a change of 23%, against a bar of 9% and 39% for predicting no change", "least_change_taken_as_resolved": "26%"}, "mean bond length": {"bar": "missed, with an error in a change of 2.7% among films, against a bar of 2% and 22% for predicting no change", "least_change_taken_as_resolved": "4%"}, "mean coordination number": {"bar": "missed, with an error in a change of 13% (15% among films), against a bar of 10% and 69% for predicting no change", "least_change_taken_as_resolved": "17%"}}}, "atoms_in_the_cell": {"Al": 3, "N": 37, "O": 23, "Si": 37}, "density_g_per_cm3": 2.862, "youngs_modulus_gpa": 185.521, "mean_coordination": 4.025, "mean_bond_length_angstrom": 1.706, "formation_energy_ev_per_atom": -1.665, "bulk_modulus_gpa": 131.532, "shear_modulus_gpa": 73.333, "failures": [], "structure_from_the_learned_potential": {"cubic_cell_side_angstrom": 10.545, "positions_angstrom": {"Al": [[2.272, 2.046, 6.828], [9.457, 4.86, 9.308], [1.491, 9.521, 7.571]], "N": [[4.257, 1.817, 6.84], [1.521, 1.273, 0.33], [4.631, 3.864, 8.099], [7.717, 10.192, 5.981], [3.776, 2.754, 0.002], [7.72, 8.905, 3.695], [6.139, 10.117, 0.265], [3.885, 0.581, 9.461], [2.634, 4.823, 1.242], [5.131, 4.225, 5.27], [4.062, 7.44, 0.798], [2.864, 6.135, 9.059], [2.396, 8.037, 6.92], [7.952, 3.832, 9.531], [4.25, 5.556, 3.01], [9.73, 4.801, 5.029], [10.052, 9.826, 7.51], [2.091, 8.934, 9.58], [5.278, 3.196, 2.43], [9.514, 7.697, 5.562], [6.663, 6.933, 2.097], [10.125, 9.675, 10.135], [6.229, 6.035, 8.817], [2.249, 0.26, 6.643], [5.495, 4.999, 0.513], [4.537, 6.452, 6.861], [0.923, 5.638, 6.587], [3.827, 0.444, 4.413], [8.972, 5.857, 7.807], [4.863, 9.345, 6.279], [6.418, 0.771, 3.483], [9.581, 7.332, 2.525], [3.698, 0.735, 2.008], [7.007, 2.723, 6.961], [0.591, 4.18, 9.856], [7.483, 8.207, 7.427], [0.726, 6.861, 0.375]], "O": [[5.748, 7.128, 4.591], [1.319, 3.047, 5.828], [8.19, 1.046, 9.282], [10.488, 1.662, 8.8], [9.89, 0.791, 1.699], [7.056, 5.782, 6.199], [4.517, 8.471, 8.808], [6.123, 10.435, 8.181], [1.835, 7.106, 2.844], [8.58, 4.958, 2.48], [3.147, 2.962, 3.739], [0.397, 7.331, 8.437], [9.211, 0.627, 4.123], [10.151, 2.988, 3.216], [8.249, 5.995, 0.154], [5.095, 8.999, 2.981], [2.315, 2.56, 8.524], [1.269, 1.056, 3.475], [7.38, 1.918, 1.26], [0.93, 9.252, 1.776], [6.083, 2.083, 9.523], [1.766, 4.964, 4.016], [7.645, 3.063, 3.783]], "Si": [[4.13, 2.309, 8.874], [8.246, 6.351, 1.769], [3.265, 1.165, 0.418], [0.669, 7.644, 1.901], [6.284, 8.016, 3.353], [1.706, 5.384, 10.457], [6.884, 5.062, 10.059], [5.078, 6.363, 1.528], [10.27, 1.389, 3.154], [4.861, 0.034, 3.114], [4.591, 5.518, 8.343], [5.414, 3.124, 6.665], [2.847, 1.387, 3.411], [7.347, 2.582, 8.539], [2.556, 5.647, 2.777], [3.357, 7.839, 9.938], [4.486, 3.947, 3.733], [0.925, 4.489, 5.297], [9.781, 5.975, 6.314], [6.688, 2.294, 2.696], [3.849, 0.255, 6.087], [6.913, 0.992, 0.004], [8.848, 9.002, 6.659], [1.085, 2.482, 9.645], [1.715, 6.677, 7.647], [0.598, 8.23, 9.798], [4.049, 8.082, 7.051], [5.559, 5.879, 5.595], [0.447, 10.524, 0.832], [7.712, 0.01, 4.323], [9.659, 0.237, 8.876], [8.979, 3.992, 3.719], [5.176, 10.034, 9.44], [9.043, 7.945, 3.988], [6.461, 9.527, 6.917], [4.304, 3.894, 1.066], [7.399, 6.502, 7.635]]}}, "structure_relaxed_by_dft": {"cubic_cell_side_angstrom": 10.519, "positions_angstrom": {"Al": [[2.255, 2.027, 6.818], [9.418, 4.858, 9.33], [1.488, 9.469, 7.554]], "N": [[4.248, 1.809, 6.841], [1.499, 1.264, 0.313], [4.634, 3.856, 8.089], [7.701, 10.162, 5.959], [3.748, 2.748, 0.006], [7.73, 8.894, 3.666], [6.149, 10.063, 0.26], [3.888, 0.565, 9.45], [2.625, 4.824, 1.245], [5.132, 4.206, 5.261], [4.041, 7.457, 0.782], [2.858, 6.124, 9.037], [2.401, 8.001, 6.874], [7.926, 3.805, 9.507], [4.245, 5.557, 2.998], [9.693, 4.775, 5.05], [10.042, 9.81, 7.467], [2.076, 8.918, 9.525], [5.274, 3.195, 2.427], [9.485, 7.659, 5.564], [6.641, 6.961, 2.047], [10.083, 9.655, 10.093], [6.221, 6.029, 8.824], [2.249, 0.242, 6.635], [5.465, 4.992, 0.513], [4.557, 6.433, 6.841], [0.923, 5.601, 6.587], [3.82, 0.458, 4.403], [8.962, 5.855, 7.831], [4.861, 9.317, 6.238], [6.397, 0.751, 3.465], [9.561, 7.302, 2.5], [3.671, 0.718, 2.003], [7.001, 2.679, 6.934], [0.587, 4.176, 9.827], [7.463, 8.19, 7.422], [0.723, 6.85, 0.356]], "O": [[5.817, 7.075, 4.567], [1.309, 3.018, 5.805], [8.166, 1.037, 9.253], [10.451, 1.67, 8.763], [9.839, 0.817, 1.678], [7.063, 5.739, 6.226], [4.503, 8.442, 8.764], [6.099, 10.41, 8.154], [1.835, 7.11, 2.83], [8.458, 4.971, 2.549], [3.138, 2.969, 3.72], [0.406, 7.352, 8.379], [9.201, 0.639, 4.115], [10.105, 3.013, 3.181], [8.262, 5.936, 0.166], [5.065, 8.959, 3.023], [2.312, 2.557, 8.5], [1.256, 1.071, 3.455], [7.369, 1.913, 1.26], [0.903, 9.238, 1.761], [6.056, 2.072, 9.508], [1.741, 4.967, 4.009], [7.618, 3.017, 3.809]], "Si": [[4.131, 2.291, 8.851], [8.217, 6.35, 1.771], [3.24, 1.152, 0.412], [0.659, 7.625, 1.888], [6.301, 8.008, 3.339], [1.699, 5.375, 10.429], [6.861, 5.028, 10.045], [5.057, 6.376, 1.508], [10.233, 1.41, 3.134], [4.838, 0.024, 3.099], [4.599, 5.511, 8.331], [5.416, 3.108, 6.654], [2.835, 1.392, 3.403], [7.33, 2.56, 8.517], [2.548, 5.647, 2.779], [3.334, 7.823, 9.891], [4.481, 3.952, 3.723], [0.909, 4.467, 5.289], [9.75, 5.966, 6.326], [6.664, 2.275, 2.698], [3.842, 0.253, 6.071], [6.902, 0.976, 0.015], [8.83, 8.97, 6.64], [1.075, 2.484, 9.619], [1.719, 6.658, 7.617], [0.578, 8.22, 9.764], [4.049, 8.053, 6.997], [5.584, 5.85, 5.583], [0.416, 10.507, 0.823], [7.703, 0.01, 4.305], [9.634, 0.238, 8.827], [8.923, 3.984, 3.744], [5.172, 9.988, 9.421], [9.054, 7.933, 3.974], [6.45, 9.503, 6.893], [4.28, 3.883, 1.073], [7.391, 6.495, 7.651]]}}, "run_times": ["melt and quench on the learned potential PET-MAD-S 1.6, 2 runs (100 atoms): 2,916 to 2,940 s each on 4 vCPUs (Intel Xeon).", "r²SCAN+rVV10 relaxation in VASP, 6 runs (100 atoms): 164 to 384 s each on 16 vCPUs (AMD EPYC, Intel Xeon).", "r²SCAN response to a field in VASP, 4 runs (100 atoms): 419 to 897 s each on 16 vCPUs (AMD EPYC, Intel Xeon).", "r²SCAN+rVV10 force constants in VASP, 4 runs (100 atoms): 369 to 629 s each on 16 vCPUs (AMD EPYC, Intel Xeon).", "r²SCAN+rVV10 elastic constants in VASP, 6 runs (100 atoms): 476 to 677 s each on 16 vCPUs (AMD EPYC, Intel Xeon).", "HSE06 levels in VASP, 4 runs (100 atoms): 83 to 130 s each on 16 vCPUs (AMD EPYC, Intel Xeon).", "r²SCAN optical spectrum in VASP, 4 runs (100 atoms): 306 to 553 s each on 16 vCPUs (AMD EPYC, Intel Xeon).", "melt and quench on the learned potential PET-MAD-S 1.6 (with VASP's single points, to correct its pressure), 4 runs (100 atoms): 5,950 to 6,187 s each on 4 vCPUs (AMD EPYC)."]}